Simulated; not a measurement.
{"formula": "NaSn2MoF8", "space_group": "P-1", "property": "Mössbauer parameters", "of": {"nucleus": "119Sn"}, "method": {"name": "r²SCAN", "program": "dft", "known_error": "In our tests its isomer shifts missed 27 measured ones by 0.12 mm/s on average, and its splittings were typically a quarter off, and too large for tin(II)."}, "notes": ["The parameters are for atoms at rest. Velocities are for the γ ray of 23.87 keV. They are calculated without the U, on the structure and in the magnetic order that r²SCAN+U gave. The splitting has the sign of eQVzz, for the excited level's tabulated quadrupole moment Q of −132 mb (Stone, IAEA, INDC(NDS)-0833, 2021).", "The hyperfine field rests on the calculated magnetic order, leaves out its orbital and dipolar parts, and isn't given as a value. At Sb in Pd₂MnSb it was 15% too large (Phys. Rev. C 13, OSTI 7362589).", "The isomer shift is against CaSnO₃ or SnO₂, from the density at the nucleus by a straight line that is fitted to the measured shifts of 27 sites. How well it ranks similar crystals hasn't been tested.", "Spin–orbit coupling is left out, which can move the gradients at and beside Sn. In our tests it moved some heavy elements' by next to nothing, and Bi's in Bi₂Se₃ by over half.", "The gradients are those of the magnetic state, whose order, uneven filling of the orbitals or slight distortion can give a site a gradient or an asymmetry that the structure's symmetry forbids.", "The remaining notes are on the crystal's structure and ground state.", "The gap in r²SCAN+U may be too narrow, but a U on Mo or W can also open a gap in a crystal that is really a metal.", "r²SCAN+U can choose the wrong magnetic order, or give one to a crystal that really has none."], "caution": "The crystal's structure or ground state is in some doubt; see the notes after the results.", "values": {"sites": {"Sn": {"isomer_shift_mm_per_s": 3.44, "quadrupole_splitting_mm_per_s": 1.72, "Vzz_1e21_V_per_m2": -20.8, "asymmetry": 0.03, "Vzz_axis": "at 32° to its shortest bond (to F)", "contact_hyperfine_field_T": null}}}, "structure": {"cell": {"a": 5.556, "b": 5.395, "c": 7.889, "alpha": 68.1, "beta": 65.15, "gamma": 76.93}, "sites": [["Na", "1a", 0, 0, 0], ["Sn", "2i", 0.4298, 0.4737, 0.7996], ["Mo", "1b", 0, 0, 0.5], ["F", "2i", 0.3564, 0.1886, 0.3483], ["F", "2i", 0.0812, -0.1348, 0.752], ["F", "2i", 0.2281, 0.6612, 0.4381], ["F", "2i", 0.2986, 0.6651, 0.0489]], "relaxed_in": "r²SCAN+U (U = 2.7 eV on Mo)", "starting_structure": "a calculated one from the Alexandria database"}, "ground_state": {"method": "r²SCAN+U", "program": "dft", "energy_above_hull_meV_per_atom": 42, "magnetic_order": "ferromagnetic", "kind_of_order_is_decided_in_this_method": false}, "notes_on_the_results": {"notes": ["At Sn the calculation gives a contact hyperfine field of −0.1 T, counted as positive along the crystal's net spin moment.", "By Löwdin's projections, Sn's valence shell holds 1.73 s and 1.11 p electrons, of which the p orbital along the axis of Vzz holds 0.51 electrons, and the two across it 0.30 each on average. These counts move charge from anions to cations, so they compare only between sites with like neighbours, and to about 0.03 electron. In our tests such counts followed large changes of a gradient, but not always those of about 10%. In a few test crystals an s electron was worth about +3.6 mm/s of shift, and a p electron −0.4.", "The remaining notes are on the crystal's structure and ground state.", "The crystal's relaxation moved far from the starting structure.", "The magnetic order is undecided, since the lowest states are too close to rank with confidence.", "The gap depends on the order: in r²SCAN+U and on the same k-points, another state, with opposed spins and no net moment, has a gap that is 0.12 eV wider."]}, "run_times": {"this_property": ["r²SCAN single point (12 atoms, 60 k-points, spin-polarised): 26 s on 4 vCPUs (Intel Xeon).", "r²SCAN single point (12 atoms, 216 k-points, spin-polarised): 22 s on 16 vCPUs (Intel Xeon).", "r²SCAN single point with electric field gradients (12 atoms, 216 k-points, spin-polarised): 34 s on 16 vCPUs (Intel Xeon).", "r²SCAN single point (12 atoms, 216 k-points, spin-polarised): 65 s on 16 vCPUs (Intel Xeon).", "Together these used 34 vCPU-minutes."]}}